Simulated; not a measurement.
{"formula": "VNiGe", "space_group": "Pnma", "property": "Bader charges", "method": {"name": "r²SCAN, with Bader's analysis of the density", "program": "our DFT code", "known_error": "In our tests on over 100 crystals, our DFT code's and VASP's mean charges of an element differed by 0.01 e in the median, and by about 0.3 e at most, in perchlorates, where our DFT code's match a calculation with all the electrons."}, "notes": ["A Bader charge is not an oxidation state: in a salt it's usually smaller, and in an alloy it also counts how the atoms share the space.", "Our own script averages the atoms' charges, and gives any maximum of the density on a bond between two like atoms of a non-metal or metalloid to those atoms.", "Electrons between the atoms, as in an electride, count as an atom's unless the density has a maximum there.", "The remaining notes are on the crystal's structure and ground state.", "r²SCAN can give a metal moments that are too large, or that the real one lacks, and can choose the wrong order.", "r²SCAN's large moments on V made several metals' volumes over 5% too large in our tests."], "values": {"mean_charges_e": {"V": 1.08, "Ni": -0.43, "Ge": -0.64}, "mean_basin_volumes_Å3": {"V": 10.8, "Ni": 12.7, "Ge": 16.0}}, "structure": {"cell": {"a": 5.991, "b": 3.77, "c": 6.994}, "sites": [["V", "4c", 0.026, 0.25, 0.1858], ["Ni", "4c", 0.1452, 0.25, 0.5587], ["Ge", "4c", 0.2587, 0.25, 0.8778]], "relaxed_in": "r²SCAN", "starting_structure": "a calculated one from the Materials Project"}, "ground_state": {"method": "r²SCAN", "program": "our DFT code", "energy_above_hull_meV_per_atom": 0, "magnetic_order": "antiferromagnetic"}, "run_times": {"this_property": ["Our DFT code, r²SCAN single point with Bader charges (12 atoms, 540 k-points, spin-polarised): 76 s on 16 vCPUs (AMD EPYC)."]}}